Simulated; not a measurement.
{"formula": "Ca3Al2O6", "space_group": "I4/mmm", "property": "lattice thermal conductivity", "of": {"temperature_K": 300}, "method": {"name": "the phonons' Boltzmann equation with three-phonon, four-phonon and isotope scattering, and wave-like tunnelling between branches, on forces from r²SCAN", "program": "The DFT code, phono3py 4.13 and FourPhonon 1.3, with our own scripts for the force constants", "known_error": "In our test of r²SCAN near 300 K on 44 crystals that are bonded in three dimensions, it lay typically 13% above single crystals' measured values and 50% above polycrystals', and one in ten was off by a factor of 2."}, "notes": ["The crystal is taken as perfectly ordered, and any mixing of its elements on one kind of site, as in a solid solution, would usually lower the conductivity, and greatly if their masses differ widely.", "The conductivity is a mean over directions, for the perfect lattice as it is at 0 K, whether or not that survives to this temperature.", "The force constants were fitted to the forces in 80 randomly displaced supercells, with Born charges found by perturbation theory with r²SCAN.", "The strongest bonds set the cubic forces' share, which says little of a loosely held atom.", "The carriers' medians are weighted by the heat that each mode carries, and that of the free path needn't be the product of the other two. These medians follow whichever modes still carry the heat, so more scattering can raise them.", "Branches are counted from the lowest at each wavevector.", "The phonons' mesh has 726 wavevectors, and a listed mode's share of the heat is that of all its equivalent wavevectors together. The modes nearest Γ also stand for the longer waves that the mesh misses, so their shares, and those of the lowest frequencies, depend on the mesh.", "Tunnelling between branches is in the conductivity, and is left out of the shares of the heat and of the medians.", "The grains' walls are taken to scatter every phonon. The values by axis within one grain have the bulk crystal's tunnelling.", "An element's sites are numbered in the order in which the structure lists them.", "Wavevectors q are in the reciprocal axes of the conventional cell.", "The remaining notes are on the crystal's structure and ground state.", "The gap in r²SCAN is typically 20 to 30% too narrow, by our tests."], "structure": {"cell": {"a": 3.655, "c": 18.892}, "sites": [["Ca", "2a", 0, 0, 0], ["Ca", "4e", 0, 0, 0.1829], ["Al", "4e", 0, 0, 0.3975], ["O", "4e", 0, 0, 0.3031], ["O", "8g", 0, 0.5, 0.0832]], "relaxed_in": "r²SCAN", "starting_structure": "a calculated one from the Open Quantum Materials Database"}, "values": {"conductivity_W_per_m_K": 7.2, "conductivity_by_axis_W_per_m_K": {"a": 8.4, "b": 8.4, "c": 4.6}, "isotopically_pure_conductivity_W_per_m_K": 7.2, "conductivity_in_100_nm_grains_W_per_m_K": 6.0, "conductivity_by_axis_within_one_100_nm_grain_W_per_m_K": {"a": 7.2, "b": 7.2, "c": 3.6}, "frequency_below_which_heat_is_carried_in_100_nm_grains_cm-1": {"50%": 196, "90%": 491}, "percent_of_heat_by_the_lowest_three_branches_in_100_nm_grains": 40, "lattice_thermal_diffusivity_mm2_per_s": 2.6, "isochoric_heat_capacity_MJ_per_m3_K": 2.71, "heat_carriers": {"median_free_path_nm": 5.7, "median_speed_km_per_s": 4.5, "median_lifetime_ps": 1.8, "percent_of_heat_capacity_that_carries_half_the_heat": 3.0}, "frequency_below_which_heat_is_carried_cm-1": {"50%": 134, "90%": 468}, "percent_of_heat_by_frequency_cm-1": {"0 to 100": 36, "100 to 200": 23, "200 to 300": 13, "300 to 400": 10, "400 to 500": 10, "500 to 600": 5, "over 600": 3}, "percent_of_heat_by_branch": {"1": 15, "2": 20, "3": 15, "4": 3, "5": 3, "6": 1, "7 to 33": 43}, "modes_that_carry_the_most_heat": [{"branch": 2, "at": "q = (1/11, 0, 1/3)", "equivalent_wavevectors": 8, "frequency_cm-1": 60, "speed_km_per_s": 5.8, "lifetime_ps": 13, "percent_of_heat": 4.0}, {"branch": 2, "at": "q = (1/11, 0, 0)", "equivalent_wavevectors": 4, "frequency_cm-1": 54, "speed_km_per_s": 6.2, "lifetime_ps": 17, "percent_of_heat": 3.9}, {"branch": 3, "at": "q = (1/11, 0, 1/3)", "equivalent_wavevectors": 8, "frequency_cm-1": 81, "speed_km_per_s": 7.5, "lifetime_ps": 6.2, "percent_of_heat": 3.2}, {"branch": 3, "at": "q = (1/11, 0, 0)", "equivalent_wavevectors": 4, "frequency_cm-1": 65, "speed_km_per_s": 7.4, "lifetime_ps": 8.3, "percent_of_heat": 2.7}, {"branch": 3, "at": "q = (0, 0, 1/3)", "equivalent_wavevectors": 2, "frequency_cm-1": 52, "speed_km_per_s": 8.7, "lifetime_ps": 18, "percent_of_heat": 2.4}, {"branch": 1, "at": "q = (1/11, 0, 0)", "equivalent_wavevectors": 4, "frequency_cm-1": 39, "speed_km_per_s": 4.7, "lifetime_ps": 18, "percent_of_heat": 2.4}, {"branch": 1, "at": "q = (1/11, 0, 1/3)", "equivalent_wavevectors": 8, "frequency_cm-1": 49, "speed_km_per_s": 4.5, "lifetime_ps": 9.1, "percent_of_heat": 1.7}, {"branch": 3, "at": "q = (1/11, 1/11, 1/3)", "equivalent_wavevectors": 8, "frequency_cm-1": 116, "speed_km_per_s": 7.1, "lifetime_ps": 4.2, "percent_of_heat": 1.7}], "heat_capacity_weighted_anharmonic_linewidth_percent_of_frequency": 2.8, "cubic_forces_at_classical_thermal_displacements_percent_of_harmonic": 13, "four_phonon_percent_of_heat_carrying_phonons_scattering": 14, "tunnelling_percent_of_conductivity": 11}, "ground_state": {"method": "r²SCAN", "program": "dft", "energy_above_hull_meV_per_atom": 42, "magnetic_order": "none"}, "notes_on_the_results": {"notes": ["The conductivity would be 19% higher without four-phonon scattering, and 1% lower in the relaxation-time approximation.", "Our own correction for the longest sound waves, which phono3py's mesh samples poorly, gives 10% of the conductivity.", "Tunnelling isn't calculated again for the mean values without four-phonon scattering, with one isotope of each element and in grains, but is held at 0.79 W/(m K).", "By the fitted force constants, the lowest optical mode at Γ is 130 cm⁻¹, moving the atoms mostly perpendicular to c, with 62% of its kinetic energy on Ca (62% on Ca2), 19% on O (17% on O2) and 19% on Al; and the lowest mode of the waves that double the cell, at the zone-boundary point q = (0, 0, 1), is 79 cm⁻¹, moving the atoms mostly perpendicular to c, with 53% of its kinetic energy on Ca (53% on Ca2), 29% on O (16% on O2 and 13% on O1) and 18% on Al.", "A separate calculation of its harmonic spectrum, by frozen waves, found no imaginary mode at its own wavevectors."]}, "run_times": {"this_property": ["Drawing of randomly displaced supercells: 1 s on 4 vCPUs (Intel Xeon).", "r²SCAN single point, 35 runs: from 5 s (33 atoms, 24 k-points) to 12 s (55 atoms, 8 k-points) on 16 vCPUs, summing to 3.8 min.", "r²SCAN single point, 49 runs: from 8 s (44 atoms, 8 k-points) to 43 s (55 atoms, 10 k-points) on 4 vCPUs, summing to 17 min.", "r²SCAN DFPT permittivity and Born charges with their ground state (11 atoms, 100 k-points, further k-points of its own for the field's response): 18 s on 4 vCPUs (Intel Xeon 6975P-C).", "phono3py and FourPhonon, phonon Boltzmann transport with three-phonon scattering and randomly sampled four-phonon processes, after a fit of force constants to given forces (11 atoms, 726 three-phonon q-points): 3.8 min on 16 vCPUs (AMD EPYC).", "Together these used 3.2 vCPU-hours."]}}